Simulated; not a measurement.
{"material": "amorphous La₂Si₂O₇", "defect": "interstitial Pt", "method": "These results are calculated by density functional theory, in the hybrid HSE06 unless a key names another functional. The film is modelled by 6 periodic cells, with no surface, which were chosen from 8 for a low energy, a wide gap and few dangling bonds. First the learned potential PET-MAD-S 1.6 quenched them from the melt at about 70 K/ps, with springs to keep hot anions from pairing. r²SCAN then aged each by keeping whichever of over 100 local disturbances lowered it, and r²SCAN+rVV10 relaxed it to zero stress. Plain r²SCAN then relaxed its atoms once more. Each site is a random hollow of a cell. The film only relaxes about the defect, and isn't melted or annealed with it, so an impurity that was there during growth may be bonded otherwise. The search can move the defect by a bond or more, and to another place at each charge. Our plane-wave PAW DFT code relaxed each charge at fixed volume and spin, first in r²SCAN (500 eV) from distorted starts and from the neighbouring charges' structures, and then in HSE06 (450 eV) from the best of those, at Γ. Spin–orbit coupling and zero-point motion are left out. Charged cells have Kumagai and Oba's correction, and vertical levels that of Gake et al., both in our own code, with the film's dielectric constants from perturbation theory in r²SCAN, at Γ in one to three of its cells.", "known_error": "In our tests, mostly on vacancies, H and main-group guests in oxides and nitrides, a site's thermodynamic level in HSE06 moved by 0.05 eV in VASP at the same structures (root mean square), by 0.2 in a cell four times as large, and by 0.2 with 60% more starts, which moved a mean of six sites by 0.1. Most hardly moved, and a few by 1 eV or more. Those starts moved HSE06's vertical levels by 0.4 eV, and formation energies in both HSE06 and r²SCAN by 0.2, apart from two sites in Si₃N₄. Where we compared them, HSE06's gaps of such cells lay from about 1.5 eV under measured ones (SiO₂ and AlN) to about 1 over (Nb₂O₅), so whether a level near an edge is in a real film's gap isn't settled.", "check_against_measurements": "In HSE06, eleven vertical levels in amorphous oxides were 0.9 eV from measured absorption, photoemission and detrapping energies (root mean square), which misses our bar of 0.6, though an absorption also has the attraction that these leave out. The error in a change was 1.2 eV, against 2.1 for predicting none. HSE06's thermodynamic levels in two silicate glasses failed against redox potentials in melts: under 80% of pairs were in order, and changes were worse than predicting none. A melt compensates each charge and these cells don't, and the errors follow the defect's charge, by about 1 eV for each unit.", "definitions": "A level is the Fermi level at which two relaxed charges are equal in energy, whatever barrier lies between them. A vertical level keeps the atoms of its first charge, and has no attraction between electron and hole. Each method's edges are its own highest filled and lowest empty levels of the same cell with nothing added. They can be tail states, and they and the film's own traps can lie on the miscoordinated atoms that a fast quench leaves. U is the level at which a charge gains an electron less that at which it loses one. It is given only at sites where every carrier is on or beside the defect, and the spin on the Pt changes in both steps with no bond between anions made or broken, so its mean needn't be the difference of the mean levels. A carrier counts as spread if under about half of it lies in a sphere of 15 atoms' volume. So small a cell can't hold a shallow, hydrogen-like state. A state with no unpaired electron is spin-restricted. Each method has its own state of each charge, which is the lowest that it found, except that one with a spread carrier has to be 0.7 eV lower to count, and one with a carrier trapped elsewhere 0.5 eV. Charges that weren't tried can be lower, as the film itself can trap further carriers. A bond is any contact within 0.45 Å of the covalent radii's sum that no third atom bridges at over 80°. Formation energies have the Fermi level at the method's own valence edge, and exchange atoms with fcc Pt. They leave out what the glass itself gained, where undoing the defect shows a gain. If the Pt held all the change, its formal valence would be the charge. An atom's spin or share is that in its Voronoi cell.", "charges_tried": ["+4", "+3", "+2", "+1", "0", "−1"], "site": "4 of 6", "place_angstrom": [6.03, 0.62, 4.01], "the_host_cells_atoms_by_number_of_bonds_in_r2scan": {"La": {"7": 9, "8": 11}, "O": {"2": 6, "3": 37, "4": 27}, "Si": {"4": 20}}, "structure_before_relaxing_made_from_the_r2scan_host": {"lattice_angstrom": [[11.594, 0.433, 0.045], [0.423, 11.785, 0.27], [0.039, 0.266, 11.547]], "positions_angstrom": {"La1": [11.69, 1.93, 10.13], "La2": [5.4, 6.69, 3.81], "La3": [5.54, 3.78, 9.03], "La4": [1.68, 7.11, 2.46], "La5": [2.42, 5.55, 10.55], "La6": [10.77, 10.12, 4.49], "La7": [8.14, 5.8, 6.64], "La8": [7.86, 1.91, 0.59], "La9": [6.94, 9.87, 1.71], "La10": [2.31, 8.51, 5.87], "La11": [8.22, 9.17, 9.61], "La12": [11.23, 7.42, 8.13], "La13": [4.3, 11.31, -0.35], "La14": [8.88, 5.69, 10.52], "La15": [5.72, 9.76, 6.34], "La16": [11.24, 1.86, 6.17], "La17": [9.52, 6.13, 2.95], "La18": [7.69, 0.69, 6.08], "La19": [2.5, 3.75, 3.77], "La20": [3.79, 1.37, 6.9], "O21": [11.83, 5.57, 4.06], "O22": [1.17, 5.06, 8.59], "O23": [5.04, 6.18, 0.65], "O24": [7.42, 1.89, 9.53], "O25": [5.51, 12.78, 9.32], "O26": [6.96, 2.61, 4.5], "O27": [6.04, 2.8, 6.89], "O28": [5.96, 5.86, 8.06], "O29": [0.39, 9.15, 11.38], "O30": [3.55, 8.46, 3.29], "O31": [6.94, 7.68, 5.48], "O32": [5.33, 1.5, 0.43], "O33": [8.02, 8.3, 3.1], "O34": [1.81, 0.94, 11.66], "O35": [9.4, 1.95, 4.73], "O36": [0.67, 3.67, 10.91], "O37": [2.05, 1.39, 5.09], "O38": [5.17, 3.83, 1.8], "O39": [0.91, 8.43, 4.11], "O40": [6.08, 4.99, 5.26], "O41": [8.93, 7.01, 8.53], "O42": [1.37, 4.0, 6.07], "O43": [10.89, 7.77, 1.8], "O44": [10.59, 5.49, 6.58], "O45": [0.71, 11.15, 8.43], "O46": [10.34, 11.55, 6.72], "O47": [8.82, 4.54, 4.57], "O48": [3.11, 2.29, 1.72], "O49": [8.54, 3.02, 2.39], "O50": [0.53, 2.5, 1.81], "O51": [6.31, 8.57, 8.31], "O52": [4.29, 7.69, 7.0], "O53": [1.46, 4.9, 1.29], "O54": [5.73, 9.53, 3.85], "O55": [9.49, 2.04, 7.83], "O56": [4.49, 10.74, 1.95], "O57": [4.0, 3.8, 10.99], "O58": [3.32, 5.77, 3.69], "O59": [3.26, 3.56, 8.01], "O60": [9.45, 9.68, 0.51], "O61": [6.91, 4.52, 11.41], "O62": [11.02, 10.83, 2.35], "O63": [8.01, 4.22, 8.55], "O64": [0.96, 11.17, 5.2], "O65": [8.16, 10.04, 5.28], "O66": [7.0, 11.34, 10.95], "O67": [2.44, 0.51, 9.03], "O68": [9.53, 3.19, 10.31], "O69": [7.12, 7.39, 10.9], "O70": [3.52, 10.73, 4.56], "O71": [10.12, 7.74, 10.82], "O72": [5.87, 11.94, 6.24], "O73": [5.31, 8.88, 0.04], "O74": [7.66, 11.35, 8.43], "O75": [1.63, 0.33, 2.7], "O76": [1.45, 7.59, 9.46], "O77": [4.32, 2.97, 4.97], "O78": [2.56, 7.76, 11.76], "O79": [3.18, 10.48, 7.41], "O80": [0.26, 9.03, 6.87], "O81": [9.88, 0.77, 11.46], "O82": [1.09, 6.57, 6.18], "O83": [2.54, 9.91, 10.04], "O84": [10.27, 9.83, 8.85], "O85": [8.49, 11.58, 1.96], "O86": [7.05, 5.7, 2.22], "O87": [4.61, 7.21, 9.77], "O88": [10.37, 4.9, 1.03], "O89": [0.79, 2.45, 7.99], "O90": [9.53, 7.72, 5.08], "Si91": [0.27, 3.86, 0.87], "Si92": [10.62, 8.49, 0.39], "Si93": [7.01, 12.23, 9.6], "Si94": [9.93, 11.14, 1.26], "Si95": [1.67, 3.8, 7.73], "Si96": [8.14, 8.49, 4.73], "Si97": [11.13, 10.62, 7.77], "Si98": [1.75, 8.6, 10.66], "Si99": [2.35, 10.9, 8.71], "Si100": [4.25, 9.9, 3.3], "Si101": [8.48, 3.08, 3.99], "Si102": [5.8, 3.42, 5.39], "Si103": [5.27, 7.3, 8.23], "Si104": [6.13, 5.0, 1.11], "Si105": [5.52, 7.63, 11.11], "Si106": [1.83, 0.02, 4.26], "Si107": [8.7, 2.83, 8.96], "Si108": [11.91, 5.7, 5.68], "Si109": [1.73, 1.4, 1.53], "Si110": [4.41, 2.76, 0.8], "Pt111": [6.03, 0.62, 4.01]}}, "gap_in_hse06_ev": 5.71, "gap_in_r2scan_ev": 4.49, "levels": [{"charges": "+4/+3", "above_valence_edge_in_hse06_ev": 2.02, "below_conduction_edge_in_hse06_ev": 3.69, "above_valence_edge_in_r2scan_ev": 0.99}, {"charges": "+3/+2", "above_valence_edge_in_hse06_ev": 0.79, "below_conduction_edge_in_hse06_ev": 4.92, "above_valence_edge_in_r2scan_ev": 0.47}, {"charges": "+2/+1", "above_valence_edge_in_hse06_ev": 2.87, "below_conduction_edge_in_hse06_ev": 2.84, "above_valence_edge_in_r2scan_ev": 2.03}, {"charges": "+1/0", "above_valence_edge_in_hse06_ev": 1.76, "below_conduction_edge_in_hse06_ev": 3.95, "above_valence_edge_in_r2scan_ev": 0.97}, {"charges": "0/−1", "above_valence_edge_in_hse06_ev": 5.22, "below_conduction_edge_in_hse06_ev": 0.49, "above_valence_edge_in_r2scan_ev": 4.17}, {"charges": "+4/+2", "above_valence_edge_in_hse06_ev": 1.41, "below_conduction_edge_in_hse06_ev": 4.31, "above_valence_edge_in_r2scan_ev": 0.73}, {"charges": "+2/0", "above_valence_edge_in_hse06_ev": 2.31, "below_conduction_edge_in_hse06_ev": 3.4, "above_valence_edge_in_r2scan_ev": 1.5}], "vertical_levels": [{"from_charge": "+4", "to_charge": "+3", "above_valence_edge_in_hse06_ev": 3.7, "below_conduction_edge_in_hse06_ev": 2.01}, {"from_charge": "+3", "to_charge": "+4", "above_valence_edge_in_hse06_ev": -1.01, "below_conduction_edge_in_hse06_ev": 6.72, "notes_on_hse06": ["Here it lies within the valence band."]}, {"from_charge": "+3", "to_charge": "+2", "above_valence_edge_in_hse06_ev": 2.09, "below_conduction_edge_in_hse06_ev": 3.63}, {"from_charge": "+2", "to_charge": "+3", "above_valence_edge_in_hse06_ev": -0.55, "below_conduction_edge_in_hse06_ev": 6.26, "notes_on_hse06": ["Here it lies within the valence band."]}, {"from_charge": "+2", "to_charge": "+1", "above_valence_edge_in_hse06_ev": 4.83, "below_conduction_edge_in_hse06_ev": 0.88}, {"from_charge": "+1", "to_charge": "+2", "above_valence_edge_in_hse06_ev": 0.62, "below_conduction_edge_in_hse06_ev": 5.1}, {"from_charge": "+1", "to_charge": "0", "above_valence_edge_in_hse06_ev": 4.39, "below_conduction_edge_in_hse06_ev": 1.33}, {"from_charge": "0", "to_charge": "+1", "above_valence_edge_in_hse06_ev": 0.39, "below_conduction_edge_in_hse06_ev": 5.32}, {"from_charge": "−1", "to_charge": "0", "above_valence_edge_in_hse06_ev": 2.7, "below_conduction_edge_in_hse06_ev": 3.01}], "u_by_charge_in_hse06_ev": {"+3": -1.22, "+2": 2.07, "+1": -1.11, "0": 3.46}, "states_in_hse06": [{"charge": "+4", "unpaired_electrons": 0, "carriers": "on or beside the defect", "lowest_of_the_charges_tried_at_fermi_levels": "below 1.41 eV", "formation_energy_in_r2scan_ev": -2.57, "correction_included_in_hse06_ev": 2.14, "bonds_of_the_added_Pt": "O at 1.94, O at 1.96, O at 1.98, O at 2.06, O at 2.10, O at 2.17 Å", "other_minima": [{"uncorrected_energy_over_this_in_hse06_ev": 2.26, "unpaired_electrons": 0}], "unpaired_electrons_tried_in_either_method": [0, 2, 4], "starts": {"HSE06": 2, "r²SCAN": 21}, "largest_force_ev_per_angstrom": 0.051, "relaxed_positions_of_atoms_that_moved_over_0.15_angstrom": {"La1": [11.58, 2.2, 10.24], "La2": [5.44, 6.24, 4.18], "La3": [5.56, 3.57, 8.75], "La4": [1.97, 7.58, 2.14], "La6": [10.92, 10.04, 4.45], "La7": [8.26, 5.72, 6.86], "La8": [7.95, 2.51, 0.75], "La9": [7.19, 9.22, 1.34], "La10": [2.38, 8.2, 5.75], "La11": [8.12, 9.33, 9.18], "La12": [11.28, 7.4, 7.99], "La13": [4.05, 11.1, 0.04], "La14": [9.02, 6.21, 10.83], "La15": [5.7, 9.62, 5.97], "La17": [9.59, 6.13, 3.12], "La18": [7.77, 0.47, 5.73], "La19": [2.42, 4.14, 3.65], "La20": [3.42, 0.97, 7.47], "O21": [11.56, 5.2, 4.17], "O22": [1.53, 5.09, 8.47], "O23": [4.81, 6.3, 0.2], "O24": [7.47, 1.76, 9.69], "O25": [5.44, 12.78, 9.65], "O26": [6.69, 2.36, 4.04], "O27": [5.47, 2.03, 6.41], "O28": [6.0, 5.75, 7.93], "O29": [0.16, 9.21, 11.6], "O30": [4.84, 8.79, 3.82], "O31": [6.96, 7.52, 5.44], "O32": [5.52, 1.81, 1.08], "O33": [8.29, 8.46, 3.33], "O34": [1.73, 1.14, 11.76], "O35": [9.02, 2.56, 5.26], "O36": [0.67, 3.89, 10.97], "O37": [2.13, 1.21, 5.55], "O38": [5.09, 4.32, 1.78], "O39": [1.35, 8.8, 3.91], "O40": [4.6, 4.06, 4.81], "O41": [9.09, 7.01, 8.72], "O43": [11.04, 7.94, 2.21], "O44": [10.6, 5.21, 6.77], "O45": [0.76, 11.13, 8.14], "O47": [7.66, 4.82, 4.7], "O48": [3.05, 2.72, 1.57], "O49": [8.66, 3.59, 2.7], "O50": [0.51, 2.76, 1.86], "O51": [6.34, 8.48, 7.95], "O52": [4.45, 7.42, 6.59], "O53": [1.5, 5.14, 1.38], "O54": [5.24, 11.06, 2.35], "O55": [9.92, 1.91, 8.4], "O56": [3.16, 9.79, 1.91], "O57": [4.34, 3.78, 10.9], "O58": [3.12, 6.25, 3.73], "O59": [3.43, 3.36, 7.84], "O60": [9.89, 10.24, 1.81], "O61": [7.09, 4.98, 11.59], "O62": [9.63, 11.89, 3.81], "O63": [7.88, 3.73, 8.14], "O64": [0.8, 11.45, 4.95], "O65": [8.26, 9.73, 5.77], "O66": [7.17, 11.02, 10.77], "O67": [2.39, -0.4, 9.36], "O68": [9.33, 3.46, 10.38], "O69": [6.93, 7.78, 10.73], "O71": [9.24, 8.54, 11.82], "O72": [6.44, 11.44, 4.72], "O73": [4.97, 8.98, -0.11], "O74": [7.33, 11.51, 8.22], "O75": [1.88, 0.83, 2.88], "O76": [0.2, 6.92, 10.22], "O77": [4.36, 1.63, 3.89], "O78": [2.36, 7.74, 11.34], "O79": [3.19, 10.17, 7.37], "O80": [0.24, 9.01, 6.62], "O81": [9.69, 1.28, 12.49], "O82": [0.92, 6.43, 5.98], "O83": [1.57, 8.95, 9.21], "O84": [10.34, 9.76, 8.71], "O85": [7.76, 11.76, 1.99], "O86": [6.69, 6.46, 2.07], "O87": [4.51, 7.37, 9.38], "O88": [10.41, 5.19, 1.09], "O89": [1.12, 2.33, 8.15], "O90": [9.57, 7.4, 5.31], "Si91": [0.3, 4.13, 0.94], "Si92": [10.47, 8.91, 1.06], "Si94": [9.41, 11.75, 2.24], "Si95": [1.85, 3.74, 7.69], "Si96": [8.29, 8.33, 4.95], "Si97": [11.14, 10.58, 7.61], "Si98": [1.03, 8.25, 10.6], "Si99": [2.16, 10.34, 8.6], "Si100": [4.11, 10.08, 3.15], "Si101": [8.13, 3.35, 4.18], "Si102": [5.21, 2.58, 4.92], "Si103": [5.32, 7.21, 7.94], "Si104": [5.99, 5.48, 1.0], "Si105": [5.3, 7.82, 10.77], "Si106": [1.86, 0.16, 4.34], "Si108": [11.81, 5.45, 5.74], "Si109": [1.73, 1.71, 1.57], "Si110": [4.49, 3.06, 0.89], "Pt111": [5.82, 0.76, 2.87]}}, {"charge": "+3", "unpaired_electrons": 1, "carriers": "on or beside the defect", "formation_energy_in_r2scan_ev": -1.58, "correction_included_in_hse06_ev": 1.68, "bonds_of_the_added_Pt": "O at 1.87, O at 2.00, O at 2.06, O at 2.14 Å", "atoms_with_most_spin": [{"atom": "Pt111", "spin": 0.52}, {"atom": "O72", "spin": 0.41, "from_the_added_atom_angstrom": 1.9, "bonds": "Pt at 1.87, La at 2.56, La at 2.57, La at 3.12 Å"}], "other_minima": [{"uncorrected_energy_over_this_in_hse06_ev": 0.06, "unpaired_electrons": 1}], "unpaired_electrons_tried_in_either_method": [1, 3], "starts": {"HSE06": 2, "r²SCAN": 24}, "largest_force_ev_per_angstrom": 0.047, "relaxed_positions_of_atoms_that_moved_over_0.15_angstrom": {"La1": [11.86, 1.95, 10.31], "La2": [5.58, 6.63, 3.72], "La4": [1.71, 7.63, 2.04], "La5": [2.42, 5.38, 10.47], "La6": [10.93, 10.11, 4.4], "La7": [7.98, 5.73, 6.66], "La8": [8.1, 1.85, 0.55], "La9": [7.21, 9.74, 1.4], "La10": [2.42, 7.93, 5.68], "La11": [8.33, 9.17, 9.37], "La13": [4.04, 11.08, 0.02], "La15": [5.54, 9.72, 6.32], "La16": [11.11, 1.95, 6.16], "La19": [2.38, 4.24, 3.75], "La20": [3.65, 1.49, 7.12], "O21": [11.57, 5.23, 4.12], "O22": [0.9, 4.98, 8.64], "O23": [5.26, 6.36, 0.69], "O25": [5.39, 13.05, 9.46], "O26": [6.54, 2.58, 4.22], "O27": [5.89, 2.67, 6.79], "O29": [0.6, 8.9, 11.31], "O30": [3.16, 9.77, 1.98], "O32": [5.48, 1.68, 1.33], "O33": [7.69, 8.42, 3.19], "O34": [1.94, 1.1, 12.01], "O35": [9.04, 2.04, 4.85], "O36": [0.79, 3.71, 11.06], "O37": [1.89, 1.05, 5.71], "O38": [5.3, 4.22, 1.94], "O39": [1.18, 8.56, 3.97], "O40": [5.84, 4.94, 5.29], "O42": [1.17, 3.84, 6.15], "O44": [10.35, 5.32, 6.61], "O45": [0.92, 11.02, 8.28], "O47": [8.43, 4.59, 4.5], "O48": [3.11, 2.86, 1.77], "O50": [0.57, 2.72, 1.98], "O51": [6.43, 8.59, 8.16], "O53": [1.38, 5.16, 1.34], "O54": [4.71, 8.84, 4.09], "O55": [9.29, 1.92, 7.74], "O56": [5.24, 11.08, 2.66], "O57": [4.33, 3.76, 11.1], "O58": [3.18, 6.32, 3.76], "O59": [3.06, 3.6, 8.17], "O60": [9.61, 9.68, 0.25], "O62": [11.24, 10.55, 2.17], "O64": [0.59, 11.64, 4.63], "O65": [7.97, 10.05, 5.41], "O66": [6.83, 11.48, 11.04], "O67": [2.34, 0.44, 9.36], "O69": [7.23, 7.87, 11.03], "O70": [3.21, 10.7, 4.6], "O71": [10.23, 7.67, 10.63], "O72": [5.93, 12.0, 5.24], "O73": [5.19, 9.01, 0.21], "O74": [7.3, 11.43, 8.41], "O75": [2.19, 1.04, 3.12], "O76": [1.56, 7.45, 9.21], "O77": [3.99, 3.02, 5.03], "O78": [2.74, 7.54, 11.47], "O79": [3.61, 10.77, 7.6], "O80": [0.46, 9.0, 6.63], "O81": [10.12, 0.76, 11.45], "O82": [0.87, 6.35, 6.04], "O83": [2.68, 9.77, 9.95], "O84": [10.44, 9.74, 8.64], "O85": [8.73, 11.48, 1.86], "O86": [7.36, 5.85, 2.08], "O87": [4.8, 7.38, 9.81], "O89": [0.69, 2.34, 8.1], "O90": [9.53, 7.87, 4.93], "Si91": [0.28, 4.02, 0.96], "Si92": [10.7, 8.41, 0.23], "Si93": [6.81, 12.33, 9.67], "Si94": [10.15, 11.04, 1.15], "Si95": [1.47, 3.74, 7.82], "Si97": [11.34, 10.54, 7.6], "Si98": [1.9, 8.41, 10.42], "Si99": [2.5, 10.9, 8.75], "Si100": [4.03, 10.09, 3.28], "Si101": [8.2, 3.1, 3.95], "Si102": [5.52, 3.38, 5.36], "Si104": [6.33, 5.17, 1.06], "Si105": [5.6, 7.83, 11.17], "Si106": [1.73, 0.16, 4.39], "Si108": [11.66, 5.45, 5.71], "Si109": [1.87, 1.77, 1.74], "Si110": [4.58, 3.03, 1.07], "Pt111": [5.59, 0.93, 3.25]}}, {"charge": "+2", "unpaired_electrons": 0, "carriers": "on or beside the defect", "lowest_of_the_charges_tried_at_fermi_levels": "above 1.41 eV and below 2.31 eV", "formation_energy_in_r2scan_ev": -1.11, "correction_included_in_hse06_ev": 0.95, "bonds_of_the_added_Pt": "O at 2.02, O at 2.05, O at 2.12, O at 2.13 Å", "other_minima": [{"uncorrected_energy_over_this_in_hse06_ev": 0.42, "unpaired_electrons": 0}], "unpaired_electrons_tried_in_either_method": [0, 2], "starts": {"HSE06": 3, "r²SCAN": 21}, "largest_force_ev_per_angstrom": 0.007, "relaxed_positions_of_atoms_that_moved_over_0.15_angstrom": {"La1": [11.86, 1.97, 10.29], "La2": [5.55, 6.67, 3.68], "La4": [1.65, 7.63, 2.07], "La5": [2.48, 5.41, 10.49], "La7": [7.98, 5.73, 6.67], "La8": [8.11, 1.91, 0.6], "La9": [7.09, 10.04, 1.62], "La10": [2.41, 7.96, 5.7], "La11": [8.31, 9.15, 9.43], "La13": [4.01, 11.02, -0.03], "La15": [5.57, 9.72, 6.3], "La16": [11.07, 1.95, 6.2], "La19": [2.39, 4.23, 3.73], "O21": [11.58, 5.2, 4.12], "O23": [5.24, 6.32, 0.7], "O25": [5.42, 13.0, 9.35], "O26": [6.57, 2.61, 4.22], "O27": [5.95, 2.76, 6.76], "O29": [0.55, 8.9, 11.34], "O30": [4.65, 8.86, 4.12], "O32": [5.55, 1.66, 1.35], "O33": [7.61, 8.43, 3.14], "O34": [1.95, 1.07, 11.99], "O35": [9.04, 2.0, 4.86], "O36": [0.83, 3.73, 11.01], "O37": [1.85, 1.06, 5.7], "O38": [5.26, 4.19, 1.96], "O39": [1.15, 8.56, 3.99], "O40": [5.85, 5.0, 5.24], "O42": [1.22, 3.84, 6.12], "O44": [10.39, 5.28, 6.63], "O45": [0.88, 11.02, 8.3], "O47": [8.47, 4.57, 4.56], "O48": [3.12, 2.8, 1.76], "O50": [0.56, 2.7, 1.91], "O51": [6.41, 8.58, 8.19], "O53": [1.39, 5.15, 1.32], "O54": [5.15, 11.12, 2.76], "O55": [9.28, 1.93, 7.77], "O56": [3.17, 9.73, 1.96], "O57": [4.35, 3.71, 11.11], "O58": [3.15, 6.33, 3.74], "O60": [9.58, 9.7, 0.3], "O62": [11.26, 10.53, 2.17], "O64": [0.51, 11.65, 4.64], "O66": [6.77, 11.54, 11.09], "O67": [2.33, 0.41, 9.37], "O69": [7.24, 7.57, 10.87], "O70": [3.09, 10.67, 4.59], "O71": [10.18, 7.69, 10.66], "O72": [5.84, 12.01, 5.54], "O73": [5.36, 8.97, 0.18], "O74": [7.4, 11.4, 8.48], "O75": [2.11, 1.02, 3.1], "O76": [1.53, 7.44, 9.27], "O77": [4.03, 3.06, 4.99], "O78": [2.73, 7.58, 11.51], "O79": [3.56, 10.71, 7.58], "O80": [0.44, 8.99, 6.65], "O81": [10.14, 0.76, 11.45], "O82": [0.84, 6.36, 6.02], "O83": [2.64, 9.76, 9.96], "O84": [10.42, 9.7, 8.67], "O85": [8.8, 11.55, 1.92], "O86": [7.32, 5.82, 2.13], "O87": [4.75, 7.35, 9.82], "O89": [0.67, 2.39, 8.11], "O90": [9.5, 7.81, 4.83], "Si91": [0.3, 4.01, 0.91], "Si92": [10.65, 8.41, 0.26], "Si93": [6.83, 12.32, 9.68], "Si94": [10.18, 11.06, 1.16], "Si95": [1.56, 3.7, 7.78], "Si97": [11.3, 10.53, 7.62], "Si98": [1.86, 8.42, 10.46], "Si100": [3.95, 10.1, 3.3], "Si101": [8.23, 3.09, 3.98], "Si102": [5.55, 3.44, 5.32], "Si104": [6.31, 5.13, 1.1], "Si105": [5.64, 7.75, 11.15], "Si106": [1.64, 0.16, 4.38], "Si108": [11.68, 5.43, 5.71], "Si109": [1.86, 1.74, 1.72], "Si110": [4.6, 2.96, 1.08], "Pt111": [5.58, 0.94, 3.36]}}, {"charge": "+1", "unpaired_electrons": 1, "carriers": "on or beside the defect", "formation_energy_in_r2scan_ev": 0.92, "correction_included_in_hse06_ev": 0.37, "bonds_of_the_added_Pt": "O at 2.01, O at 2.10, O at 2.26 Å", "atoms_with_most_spin": [{"atom": "Pt111", "spin": 0.72}, {"atom": "O72", "spin": 0.17, "from_the_added_atom_angstrom": 2.3, "bonds": "Pt at 2.26, La at 2.28, La at 2.30, La at 2.38 Å"}], "unpaired_electrons_tried_in_either_method": [1, 3], "starts": {"HSE06": 2, "r²SCAN": 15}, "largest_force_ev_per_angstrom": 0.012, "relaxed_positions_of_atoms_that_moved_over_0.15_angstrom": {"La2": [5.49, 6.54, 3.78], "La6": [10.9, 10.03, 4.49], "La10": [2.43, 8.43, 5.92], "La18": [7.75, 0.59, 6.21], "O26": [6.75, 2.67, 4.38], "O30": [4.38, 8.66, 4.1], "O33": [7.68, 8.31, 3.1], "O35": [9.22, 2.06, 4.95], "O37": [1.95, 1.5, 5.11], "O39": [1.28, 8.64, 3.99], "O47": [8.64, 4.59, 4.56], "O54": [5.89, 10.66, 3.79], "O55": [9.61, 1.95, 8.02], "O56": [4.18, 10.42, 1.92], "O58": [3.28, 5.89, 3.59], "O64": [0.78, 11.36, 5.11], "O70": [3.38, 10.9, 4.6], "O77": [4.2, 3.05, 5.05], "O82": [0.99, 6.63, 6.08], "O90": [9.55, 7.74, 4.82], "Si100": [4.35, 10.18, 3.48], "Si106": [1.7, 0.16, 4.23], "Pt111": [6.0, 0.77, 3.89]}}, {"charge": "0", "unpaired_electrons": 0, "carriers": "on or beside the defect", "lowest_of_the_charges_tried_at_fermi_levels": "above 2.31 eV and below 5.22 eV", "formation_energy_in_r2scan_ev": 1.89, "bonds_of_the_added_Pt": "O at 2.02, O at 2.02, La at 2.84, La at 2.94 Å", "other_minima": [{"uncorrected_energy_over_this_in_hse06_ev": 0.85, "unpaired_electrons": 0}], "unpaired_electrons_tried_in_either_method": [0, 2], "starts": {"HSE06": 2, "r²SCAN": 26}, "largest_force_ev_per_angstrom": 0.019, "relaxed_positions_of_atoms_that_moved_over_0.15_angstrom": {"La2": [5.35, 6.33, 3.86], "La4": [1.84, 7.4, 2.21], "La6": [10.9, 10.04, 4.34], "La8": [8.01, 1.89, 0.71], "La9": [7.23, 9.81, 1.52], "La10": [2.33, 8.22, 5.96], "La11": [8.24, 9.26, 9.46], "La13": [4.08, 11.11, -0.2], "La15": [5.52, 9.61, 6.09], "La18": [7.54, 0.53, 5.98], "La19": [2.34, 3.81, 3.78], "La20": [3.75, 1.26, 7.04], "O21": [11.62, 5.29, 4.11], "O23": [5.16, 6.42, 0.71], "O25": [5.5, 12.71, 9.56], "O26": [6.78, 2.62, 4.49], "O27": [5.91, 2.6, 6.92], "O28": [6.09, 5.89, 8.22], "O29": [0.52, 8.99, 11.37], "O30": [4.18, 8.42, 4.17], "O31": [6.85, 7.64, 5.24], "O32": [5.47, 1.84, 0.64], "O33": [8.31, 8.46, 3.15], "O35": [9.2, 2.15, 5.03], "O37": [1.96, 1.21, 5.45], "O38": [5.18, 4.17, 1.85], "O39": [1.17, 8.5, 4.04], "O40": [5.92, 4.9, 5.53], "O44": [10.48, 5.28, 6.65], "O47": [8.54, 4.69, 4.55], "O48": [3.09, 2.69, 1.57], "O50": [0.53, 2.67, 1.78], "O51": [6.39, 8.6, 8.1], "O52": [4.31, 7.53, 7.07], "O53": [1.36, 5.11, 1.17], "O54": [5.48, 10.36, 3.24], "O55": [9.79, 1.96, 8.25], "O56": [3.18, 9.64, 1.94], "O57": [4.18, 4.02, 10.95], "O58": [3.13, 5.84, 3.6], "O60": [9.62, 9.7, 0.44], "O61": [6.94, 4.68, 11.42], "O62": [11.32, 10.72, 2.22], "O64": [0.61, 11.5, 4.8], "O65": [7.98, 10.01, 5.34], "O66": [7.28, 11.29, 10.95], "O68": [9.46, 3.28, 10.49], "O69": [7.2, 7.68, 10.96], "O70": [3.19, 10.67, 4.53], "O72": [5.73, 11.78, 6.26], "O73": [5.28, 9.06, 0.05], "O75": [1.95, 0.88, 2.88], "O76": [1.46, 7.58, 9.25], "O77": [4.15, 2.97, 4.99], "O78": [2.67, 7.61, 11.5], "O80": [0.26, 9.06, 6.67], "O81": [10.05, 0.79, 11.45], "O82": [0.84, 6.49, 6.05], "O84": [10.34, 9.74, 8.73], "O85": [8.8, 11.54, 2.01], "O86": [7.19, 5.85, 2.19], "O87": [4.73, 7.39, 9.78], "O90": [9.47, 7.7, 5.3], "Si91": [0.22, 4.01, 0.82], "Si94": [10.17, 11.12, 1.22], "Si98": [1.79, 8.5, 10.5], "Si100": [3.94, 9.8, 3.31], "Si101": [8.32, 3.16, 4.11], "Si102": [5.64, 3.32, 5.47], "Si104": [6.23, 5.22, 1.09], "Si105": [5.57, 7.82, 11.13], "Si106": [1.71, 0.12, 4.29], "Si107": [8.76, 2.81, 9.11], "Si108": [11.75, 5.53, 5.7], "Si109": [1.79, 1.66, 1.51], "Si110": [4.48, 3.09, 0.83], "Pt111": [5.16, 0.27, 1.87]}}, {"charge": "−1", "unpaired_electrons": 1, "carriers": "on or beside the defect", "lowest_of_the_charges_tried_at_fermi_levels": "above 5.22 eV", "formation_energy_in_r2scan_ev": 6.05, "correction_included_in_hse06_ev": -0.16, "bonds_of_the_added_Pt": "O at 2.43, La at 2.83, La at 2.90 Å", "atoms_with_most_spin": [{"atom": "Pt111", "spin": 0.62}, {"atom": "O54", "spin": 0.14, "from_the_added_atom_angstrom": 2.5, "bonds": "Si at 1.63, La at 2.40, La at 2.65 Å"}, {"atom": "O32", "spin": 0.14, "from_the_added_atom_angstrom": 2.4, "bonds": "Si at 1.60, Pt at 2.43, La at 2.49, La at 3.08, La at 3.13 Å"}], "unpaired_electrons_tried_in_either_method": [1], "starts": {"HSE06": 2, "r²SCAN": 24}, "largest_force_ev_per_angstrom": 0.011, "relaxed_positions_of_atoms_that_moved_over_0.15_angstrom": {"La2": [5.36, 6.34, 3.84], "La4": [1.91, 7.38, 2.28], "La5": [2.3, 5.57, 10.43], "La6": [10.9, 10.08, 4.3], "La9": [7.19, 9.88, 1.64], "La10": [2.31, 8.26, 6.01], "La12": [11.13, 7.43, 8.01], "La13": [4.2, 11.18, -0.19], "La15": [5.54, 9.6, 6.09], "La18": [7.57, 0.53, 6.01], "La20": [3.78, 1.27, 7.04], "O21": [11.66, 5.29, 4.11], "O23": [5.18, 6.46, 0.78], "O25": [5.51, 12.65, 9.48], "O27": [5.92, 2.64, 6.96], "O28": [6.05, 5.87, 8.21], "O30": [3.96, 8.27, 4.22], "O31": [6.87, 7.64, 5.23], "O32": [5.44, 1.96, 0.21], "O33": [8.45, 8.51, 3.22], "O35": [9.24, 2.13, 4.97], "O37": [2.0, 1.22, 5.43], "O38": [5.25, 4.13, 1.8], "O39": [1.1, 8.46, 4.06], "O40": [5.94, 4.91, 5.5], "O44": [10.5, 5.26, 6.63], "O47": [8.58, 4.67, 4.52], "O48": [3.12, 2.69, 1.51], "O49": [8.46, 2.93, 2.5], "O50": [0.57, 2.66, 1.78], "O51": [6.41, 8.58, 8.13], "O52": [4.29, 7.57, 7.12], "O53": [1.35, 5.11, 1.17], "O54": [5.62, 9.92, 3.46], "O55": [9.77, 1.98, 8.21], "O56": [3.27, 9.57, 1.97], "O57": [4.11, 4.24, 10.94], "O58": [3.19, 5.72, 3.53], "O60": [9.6, 9.68, 0.47], "O61": [6.95, 4.74, 11.37], "O62": [11.35, 10.75, 2.18], "O64": [0.69, 11.46, 4.79], "O65": [8.03, 10.0, 5.42], "O66": [7.27, 11.37, 11.01], "O68": [9.45, 3.26, 10.49], "O69": [7.22, 7.62, 10.96], "O70": [3.28, 10.67, 4.52], "O72": [5.78, 11.77, 6.29], "O73": [5.36, 9.08, 0.02], "O75": [2.0, 0.9, 2.88], "O76": [1.45, 7.67, 9.21], "O78": [2.59, 7.67, 11.51], "O80": [0.21, 9.08, 6.67], "O82": [0.86, 6.48, 6.06], "O85": [8.83, 11.54, 2.06], "O86": [7.24, 5.86, 2.19], "O87": [4.74, 7.38, 9.82], "O90": [9.47, 7.66, 5.4], "Si91": [0.22, 4.01, 0.84], "Si94": [10.17, 11.12, 1.2], "Si98": [1.77, 8.57, 10.48], "Si100": [4.01, 9.7, 3.36], "Si101": [8.33, 3.13, 4.07], "Si102": [5.67, 3.33, 5.49], "Si104": [6.26, 5.23, 1.08], "Si105": [5.61, 7.82, 11.15], "Si108": [11.78, 5.52, 5.7], "Si109": [1.83, 1.65, 1.48], "Si110": [4.49, 3.14, 0.71], "Pt111": [5.1, 0.31, 1.95]}}]}